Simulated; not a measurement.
{"formula": "BaMg2Ge2", "space_group": "I4/mmm", "property": "Seebeck coefficient against doping and temperature", "of": {"carriers": "electrons"}, "method": {"name": "Boltzmann equation at a constant relaxation time, on r²SCAN's bands with spin–orbit coupling", "program": "The DFT code and BoltzTraP2 26.3.1", "known_error": "In our tests on six undoped semimetals at 300 K, it had the wrong sign in four, and missed the measured coefficients by 9 to 177 μV/K. In later tests with the DFT code on ScAs and WSi₂, whose bands overlap by over 1 eV, it had the right signs, and missed their small coefficients by up to 7 μV/K. Our only test on a doped crystal whose bands overlap by over 0.1 eV in r²SCAN was Cu₃SbSe₄, which is really a semiconductor, and there it missed measured coefficients by up to 340 μV/K."}, "notes": ["BoltzTraP2 interpolated the bands from 708 k-points that symmetry leaves distinct, and misses further points near the edges by about 5 meV.", "Each mass is that of one parabolic band with as many electrons and the same conductivity or Seebeck coefficient. Those are of the electrons alone, and count the undoped crystal's own among them.", "The values without an axis are for grains of all orientations side by side.", "While one sign of carrier conducts, the coefficient depends on how the relaxation time changes with energy, and not on its length. The second set of values has scattering in proportion to the density of states, which in doped crystals missed measurements by more, nearly always falling short, and sometimes had the wrong sign. Among undoped semimetals it had the measured sign in CoSi, NbP, NbAs, TaAs and ScAs, but on r²SCAN's bands not in Fe₂VAl.", "Doping only moves the Fermi level in the static crystal's bands, which is crude at 10²¹ per cm³. Phonon drag and polarons are left out, and whether the crystal can be so doped or so heated isn't calculated."], "caution": "Some of these results are doubtful; see the notes after them.", "values": {"net_doping_per_cm3": [1e+18, 1e+19, 1e+20, 1e+21], "seebeck_coefficient_microvolt_per_K": {"300 K": [-1, -2, -4, -35], "600 K": [-13, -14, -19, -59], "900 K": [-26, -27, -32, -69]}, "seebeck_coefficient_with_scattering_by_density_of_states_microvolt_per_K": {"300 K": [15, 15, 15, 15], "600 K": [21, 21, 22, 12], "900 K": [20, 20, 19, 4]}, "seebeck_coefficient_by_axis_microvolt_per_K": {"a": {"300 K": [9, 8, 6, -10], "600 K": [13, 13, 11, -13], "900 K": [17, 17, 15, -10]}, "c": {"300 K": [-20, -21, -24, -62], "600 K": [-61, -62, -68, -105], "900 K": [-96, -96, -102, -124]}}, "conductivity_over_relaxation_time_1e18_per_ohm_m_s": {"300 K": [76, 76, 76, 96], "600 K": [83, 83, 84, 110], "900 K": [94, 94, 95, 120]}, "conductivity_over_relaxation_time_by_axis_1e18_per_ohm_m_s": {"a": {"300 K": [75, 75, 74, 75], "600 K": [80, 80, 79, 79], "900 K": [87, 86, 86, 85]}, "c": {"300 K": [78, 78, 81, 140], "600 K": [89, 89, 93, 160], "900 K": [110, 110, 110, 180]}}, "undoped_seebeck_coefficient_microvolt_per_K": {"300 K": -1, "600 K": -13, "900 K": -26}, "undoped_seebeck_coefficient_with_scattering_by_density_of_states_microvolt_per_K": {"300 K": 15, "600 K": 21, "900 K": 20}, "undoped_seebeck_coefficient_by_axis_microvolt_per_K": {"a": {"300 K": 9, "600 K": 13, "900 K": 17}, "c": {"300 K": -20, "600 K": -61, "900 K": -96}}, "undoped_conductivity_over_relaxation_time_1e18_per_ohm_m_s": {"300 K": 76, "600 K": 83, "900 K": 94}, "undoped_conductivity_over_relaxation_time_by_axis_1e18_per_ohm_m_s": {"a": {"300 K": 75, "600 K": 80, "900 K": 87}, "c": {"300 K": 78, "600 K": 89, "900 K": 110}}, "undoped_carriers_of_each_sign_per_cm3": {"300 K": 4.3e+20, "600 K": 5e+20, "900 K": 6.2e+20}, "fermi_level_above_the_conduction_band_bottom_eV": {"300 K": [0.31, 0.31, 0.33, 0.43], "600 K": [0.3, 0.3, 0.31, 0.41], "900 K": [0.29, 0.29, 0.3, 0.39]}, "conductivity_mass_in_electron_masses": {"300 K": [0.38, 0.38, 0.39, 0.42], "600 K": [0.39, 0.39, 0.4, 0.42], "900 K": [0.41, 0.41, 0.41, 0.43]}, "seebeck_mass_in_electron_masses": {"300 K": [1.1, 1.1, 1.2, 2.3], "600 K": [1.4, 1.5, 1.5, 2.3], "900 K": [1.8, 1.8, 1.8, 2.2]}, "highest_power_factor_over_relaxation_time_1e10_W_per_m_K2_s": {"300 K": 12, "600 K": 37, "900 K": 55}, "doping_at_that_power_factor_per_cm3": {"300 K": 1e+21, "600 K": 1e+21, "900 K": 1e+21}, "seebeck_coefficient_at_that_power_factor_microvolt_per_K": {"300 K": -35, "600 K": -59, "900 K": -69}, "overlap_of_these_bands_eV": 0.56}, "structure": {"cell": {"a": 4.666, "c": 11.353}, "sites": [["Ba", "2a", 0, 0, 0], ["Mg", "4d", 0, 0.5, 0.25], ["Ge", "4e", 0, 0, 0.3839]], "relaxed_in": "r²SCAN", "starting_structure": "a measured one from the Crystallography Open Database"}, "ground_state": {"method": "r²SCAN", "program": "dft", "energy_above_hull_meV_per_atom": 0, "magnetic_order": "none"}, "notes_on_the_results": {"notes": ["The undoped crystal's own electrons and holes change the coefficient by 10 μV/K or more up to 10²¹ per cm³ at 300 K, up to 10²¹ at 600 K and up to 10²¹ at 900 K, and the second set's often at heavier doping and lower temperature too. Those values hang on the overlap, and on giving electrons and holes the same relaxation time. r²SCAN can close a real gap. HSE06 gives these bands no gap.", "The bands have an overlap of 0.56 eV, against an overlap of 0.56 eV without spin–orbit coupling. A narrow gap or an overlap can change much with the method, and these results with it.", "Within 0.3 eV of their bottom, the conduction bands have minima at the zone-boundary point k = (0.5, 0.5, 0.5) (2 valleys) and at a point near k = (0, 0, 0.62) (2 valleys, 0.20 eV higher). Here k is in the reciprocal axes of the conventional cell. Valleys with a barrier of under 15 meV between them count as one.", "If the real crystal has a gap, even HSE06 may leave it too narrow or closed, since the structure was relaxed without one, which can move the bonds that set it.", "The undoped values hang on the overlap, and the coefficient above all on the assumption that electrons and holes have the same relaxation time. At 300, 600 and 900 K the two sets disagree even in its sign, so the bands alone don't settle it.", "The highest power factor is sought among the dopings of 10¹⁷ to 10²¹ per cm³ that give the coefficient the carriers' own sign, and leave the Fermi level within 0.5 eV of the overlap. At 300, 600 and 900 K it is still rising at one of those limits. At 300, 600 and 900 K its coefficient is under 100 μV/K in size, so the carriers' own conduction of heat would leave a poor thermoelectric."]}, "run_times": {"this_property": ["r²SCAN+SOC single point with band energies, 4 runs (5 atoms, 400 k-points): from 10 s (bands at 38 k-points) to 26 s (bands at 258 k-points) on 16 vCPUs (AMD EPYC), summing to 84 s.", "BoltzTraP2, band interpolation and Boltzmann transport (5 atoms, 6 bands, 708 irreducible k-points): 22 s on 4 vCPUs (AMD EPYC).", "BoltzTraP2, band interpolation and search for valleys (5 atoms, 6 bands, 708 irreducible k-points): 19 s on 4 vCPUs (AMD EPYC).", "Together these used 25 vCPU-minutes."]}}